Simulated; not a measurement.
{"formula": "TlUSeS2", "space_group": "Pmmn", "property": "electric field gradients and quadrupole couplings", "method": {"name": "r²SCAN+rVV10", "program": "dft", "known_error": "In our tests on 74 crystals, none a known magnet or with a U, 83 quadrupole couplings lay typically 10% from the measured ones, but small ones can be far off, and in four salts with nearly degenerate d orbitals Fe's Mössbauer splittings were mostly 1.6 to 3 times too large."}, "notes": ["The gradients are for atoms at rest. Vzz is the tensor's principal value of largest size. A coupling is the size of eQVzz/h, for the isotope's tabulated quadrupole moment Q (Stone, IAEA, INDC(NDS)-0833, 2021).", "Spin–orbit coupling is left out, which can move the gradients at and beside Tl and U. In our tests it moved some heavy elements' by next to nothing, and Bi's in Bi₂Se₃ by over half.", "We haven't compared a gradient at Tl with measurement, so the known error doesn't cover it.", "The gradients are those of the magnetic state, whose order, uneven filling of the orbitals or slight distortion can give a site a gradient or an asymmetry that the structure's symmetry forbids. Where it makes a site's atoms differ, the largest is given. An NQR line leaves out the hyperfine field of that order, which would split it.", "The remaining notes are on the crystal's structure and ground state.", "A partly filled 5f shell has several states in r²SCAN, and a calculation can end in one that is up to 0.1 eV per atom above the lowest, with another gap and another ranking of the magnetic orders.", "The ground state's moments on uranium are the spins alone, without the orbital moments that spin–orbit coupling brings. The real moments on uranium, and their order, may be quite different, or they may vanish.", "r²SCAN puts the filled 5f levels of uranium too high and the empty ones too low, so the real gap may be much wider than r²SCAN's.", "With spin–orbit coupling a gap in r²SCAN+rVV10 is usually too narrow, so it needn't be nearer the real one than the gap without.", "r²SCAN+rVV10 can choose the wrong magnetic order, or give one to a crystal that really has none."], "caution": "Some of these results are doubtful; see the notes after them.", "structure": {"origin_choice": 2, "cell": {"a": 4.192, "b": 6.592, "c": 9.479}, "sites": [["Tl", "2a", 0.25, 0.25, 0.1202], ["U", "2b", 0.25, 0.75, 0.395], ["Se", "2b", 0.25, 0.75, 0.1139], ["S", "4e", 0.25, 0.5027, 0.6338]], "relaxed_in": "r²SCAN+rVV10", "starting_structure": "a calculated one from the Alexandria database"}, "values": {"sites": {"Tl": {"Vzz_1e21_V_per_m2": 4.43, "asymmetry": 0.86}, "U": {"Vzz_1e21_V_per_m2": null}, "Se": {"Vzz_1e21_V_per_m2": -1.77, "asymmetry": 0.62}, "S": {"Vzz_1e21_V_per_m2": -0.79, "asymmetry": 0.04, "Vzz_axis": "at 87° to its shortest bond (to U)", "isotope": "33S", "quadrupole_coupling_size_MHz": 1.32, "highest_NQR_line_MHz": 0.661}}}, "ground_state": {"method": "r²SCAN+rVV10", "program": "dft", "energy_above_hull_meV_per_atom": 54, "magnetic_order": "ferromagnetic", "kind_of_order_is_decided_in_this_method": false}, "notes_on_the_results": {"notes": ["In 10²¹ V/m², Vzz comes out as +7.2 (asymmetry 0.64) at U. That isn't given as a value, since the f shell may be partly filled, and this calculation can't be relied on for which of its orbitals are filled.", "Among the atoms of S, Vzz lies along 2 different directions.", "By Löwdin's projections, S's p orbital along the axis of Vzz holds 1.49 electrons, and the two across it 1.46 each on average. These counts move charge from anions to cations, so they compare only between sites with like neighbours, and to about 0.03 electron. In our tests an imbalance of under 0.2 electron followed the gradient poorly.", "Where the asymmetry is near 1, Vzz's sign and axis say little.", "The remaining notes are on the crystal's structure and ground state.", "The crystal's relaxation moved far from the starting structure.", "The crystal's relaxation began in space group P2_1/m with 10 atoms in the primitive cell, and ended within 0.03 Å of the higher symmetry of space group Pmmn.", "The crystal's strongest bonds, judged by their lengths, formed layers before its relaxation, and now form a three-dimensional network.", "The magnetic order is undecided, since the lowest states are too close to rank with confidence."]}, "run_times": {"this_property": ["r²SCAN+rVV10 single point with electric field gradients (10 atoms, 144 k-points, spin-polarised): 93 s on 16 vCPUs (Intel Xeon).", "r²SCAN+rVV10 single point (10 atoms, 144 k-points, spin-polarised): 63 s on 16 vCPUs (Intel Xeon).", "Together these used 42 vCPU-minutes."]}}